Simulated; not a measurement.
{"formula": "Ag3Au4Zn4", "space_group": "P-1", "property": "relaxed structure and formation energy", "method": {"name": "r²SCAN", "program": "dft", "known_error": "On alloys and other crystals with few anions or none in our tests, it missed measured formation enthalpies by 0.05 eV per atom and volumes by 1.5% on average. Its competing phases and elements may have used any of our builds. Put on one zero, their energies agreed within 0.13 meV per atom in nine of ten, but about one magnetic run in fifty ended in another state."}, "notes": ["A learned potential took the relaxation's first steps, and DFT finished it. No distortion of lower symmetry was looked for, except any that an order of spins or orbitals brings, so the crystal may be unstable against one.", "The values with spin–orbit coupling rest on a further run, with no atom moved. All the others leave it out.", "The hull is built from a list of measured and predicted phases of these elements, in the same method. Most of those were relaxed by a learned potential and then loosely by DFT, which in a few left the potential's cell as it was.", "In our tests the cohesive energies of 22 transition metals missed by 0.4 eV per atom on average, and a compound carries its elements' errors in proportion.", "The states at the Fermi level are averaged over about 0.1 eV.", "A label such as Ag1 counts that element's sites, in the structure's order.", "The formation energy is relative to fcc Ag, fcc Au and hcp Zn.", "Our list of phases has no other structure of this formula, so none was compared."], "structure": {"cell": {"a": 5.046, "b": 5.034, "c": 7.245, "alpha": 78.64, "beta": 86.55, "gamma": 84.39}, "sites": [["Ag", "1a", 0, 0, 0], ["Ag", "2i", 0.0662, 0.4276, 0.2], ["Au", "2i", 0.2153, 0.8623, 0.4166], ["Au", "2i", 0.4568, 0.2902, 0.8901], ["Zn", "2i", 0.2663, 0.3341, 0.5505], ["Zn", "2i", 0.4044, 0.8252, 0.7582]], "relaxed_in": "r²SCAN", "before_relaxation": {"source": "a calculated one from the Alexandria database", "space_group": "P-1", "cell": {"a": 5.108, "b": 5.132, "c": 7.259, "alpha": 78.55, "beta": 86.48, "gamma": 85}, "sites": [["Ag", "1a", 0, 0, 0], ["Ag", "2i", 0.0648, 0.4284, 0.2003], ["Au", "2i", 0.2079, 0.8631, 0.4119], ["Au", "2i", 0.4569, 0.2912, 0.8916], ["Zn", "2i", 0.2755, 0.3364, 0.547], ["Zn", "2i", 0.4023, 0.8278, 0.7548]]}}, "values": {"formation_energy_eV_per_atom": -0.148, "energy_above_hull_meV_per_atom": 32, "cohesive_energy_eV_per_atom": 2.71, "band_gap_eV": 0.0, "states_at_fermi_level_per_eV_per_atom": 0.24, "unenhanced_sommerfeld_coefficient_mJ_per_K2_per_mol_of_atoms": 0.57, "density_g_per_cm3": 12.71, "volume_Å3_per_atom": 16.31, "magnetic_order": "none", "formation_energy_with_spin_orbit_eV_per_atom": -0.155, "band_gap_with_spin_orbit_eV": 0.0, "states_at_fermi_level_with_spin_orbit_per_eV_per_atom": 0.24, "dimensions_of_bonding": 3, "is_polar": false, "nearest_neighbours_Å": {"Au–Zn": 2.62, "Ag–Zn": 2.73}, "neighbours": {"Ag1": "2 Zn at 2.80 Å, 6 Au (2 at 2.84, 2 at 3.05 and 2 at 3.19 Å) and 4 Ag (2 at 2.88 and 2 at 2.96 Å)", "Ag2": "4 Zn at 2.73 to 2.85 Å, 3 Ag (1 at 2.88, 1 at 2.95 and 1 at 2.96 Å) and 6 Au at 2.89 to 3.19 Å", "Au1": "6 Zn at 2.64 to 2.78 Å, 2 Au at 2.80 and 2.87 Å and 4 Ag (1 at 3.02, 1 at 3.10 and 2 at 3.19 Å)", "Au2": "4 Zn at 2.62 to 2.74 Å, 5 Ag at 2.84 to 3.05 Å and 3 Au (1 at 2.87, 1 at 2.96 and 1 at 3.04 Å) [cuboctahedron]", "Zn1": "5 Au at 2.64 to 2.78 Å, 2 Ag at 2.73 and 2.76 Å and 4 Zn at 2.75 to 3.07 Å", "Zn2": "5 Au at 2.62 to 2.74 Å, 2 Zn at 2.75 and 2.90 Å and 3 Ag (1 at 2.77, 1 at 2.80 and 1 at 2.85 Å)"}, "lowest_mixture_of_other_formulas": [{"formula": "AgAuZn", "space_group": "P6_3/mmc", "share_of_atoms": 0.818, "formation_energy_eV_per_atom": -0.169, "structure_is_by_analogy": true}, {"formula": "AuZn", "space_group": "P2_13", "share_of_atoms": 0.182, "formation_energy_eV_per_atom": -0.232, "structure_is_by_analogy": true}], "energy_above_that_mixture_meV_per_atom": 32}, "notes_on_the_results": {"notes": ["The AuZn in the mixture lies 10 meV per atom below a measured form, which is in space group Pm-3m (COD 1510322).", "The relaxed crystal is itself among the listed phases, one from Alexandria.", "No lower state came from starting with parallel spins."]}, "run_times": {"relaxation_and_ground_state": ["The learned potential PET-MAD, first guess at the structure, which DFT may not use (11 atoms): 16 s on 4 vCPUs (Intel Xeon).", "r²SCAN single point, 5 runs (11 atoms): from 19 s (196 k-points, light settings) to 91 s (540 k-points) on 4 vCPUs, summing to 3.4 min.", "r²SCAN relaxation, 2 runs (11 atoms, 6 steps): 18 s (240 k-points) and 48 s (540 k-points) on 16 vCPUs (AMD EPYC).", "r²SCAN single point with band energies (11 atoms, 280 k-points, bands at 665 k-points): 28 s on 16 vCPUs (AMD EPYC).", "r²SCAN single point with density of states (11 atoms, 108 k-points, 864-point k-mesh for the density of states): 9 s on 16 vCPUs (AMD EPYC).", "r²SCAN+SOC single point with density of states (11 atoms, 108 k-points, 864-point k-mesh for the density of states): 94 s on 16 vCPUs (AMD EPYC).", "Together these used 67 vCPU-minutes."]}}